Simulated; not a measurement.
{"material": "amorphous Si₆₅Ca₂₅B₁₀ oxide", "family": "silicate glasses and oxynitrides", "design": {"base": "Si", "second": "Ca", "second_percent": 25, "third": "B", "third_percent": 10, "fourth": null, "fourth_percent": 0, "nitrogen": 0}, "nominal_atomic_percent": {"B": 3.7, "Ca": 9.26, "O": 62.96, "Si": 24.07}, "method": "The learned potential PET-MAD-S 1.6 cooled 6 melts of about 100 atoms (starting temperature 4300 to 4500 K) at 120 K/ps, with its pressure corrected to DFT's, to 45% of their starting temperature, and then to 300 K in a few ps. r²SCAN+rVV10 then relaxed each glass's atoms and volume at 0 K. Springs kept the hot anions from pairing. So fast a quench leaves more disorder than a real glass has, and the composition may really crystallise or unmix. VASP then calculated the cells in r²SCAN+rVV10 at one k-point, without spin. A cell counts as relaxed if no force is over 0.15 eV/Å. A learned potential proposes how the ions follow a strain or a field, and directions in which it slides are pinned. That can leave one cell's modulus a fifth too high. The moduli are Voigt's averages, an upper bound. Neighbours are counted within 1.32 times the cation's usual distance to its three nearest anions, and their means are over the cations. The mean bond length averages each kind of bond's median. The formation energy is from the elements' crystals and molecules, whose runs had their own cutoff and k-meshes, with no correction. The electrons' responses are plain r²SCAN's. The spectrum is of independent electrons on a finer mesh, with the empty bands raised by HSE06's shift. Tauc's line is fitted where α is 30,000 to 200,000 per cm, and no gap is given where it ends well below the cells' lowest transitions. The index is at 633 nm, from ε∞ in a finite field, with that spectrum's dispersion.", "check_against_measurements": {"summary": "Against measurements on dense films and bulk glasses of oxides and oxynitrides, this method's mean error, and its root-mean-square error in a change, were: density 1% low and 5% (45 cases); Young's modulus 18% low and 21% (29 cases); index 1% high and 3% (34 cases); dielectric constant κ 3% low and 37% (76 cases); Tauc gap 13% low and 23% (31 cases, and 1 with no value). Over amorphous materials of all sorts, they were 1% high and 2% for 50 bond lengths, and 1% high and 13% for 53 coordination numbers. No formation energy or thermal conductivity was compared.", "properties": {"density": {"bar": "met", "least_change_taken_as_resolved": "12%"}, "Young's modulus": {"bar": "missed, with an error in a change of 21% (23% among films), against a bar of 11% and 64% for predicting no change", "least_change_taken_as_resolved": "26%"}, "refractive index": {"bar": "missed, with an error in a change of 4.1% among films, against a bar of 3.5% and 19% for predicting no change", "least_change_taken_as_resolved": "7%"}, "dielectric constant κ": {"bar": "missed, with an error in a change of 37% (45% among films), against a bar of 15% and 90% for predicting no change", "least_change_taken_as_resolved": "57%"}, "Tauc gap": {"bar": "missed, with an error in a change of 23%, against a bar of 9% and 39% for predicting no change", "least_change_taken_as_resolved": "26%"}, "mean bond length": {"bar": "missed, with an error in a change of 2.7% among films, against a bar of 2% and 22% for predicting no change", "least_change_taken_as_resolved": "4%"}, "mean coordination number": {"bar": "missed, with an error in a change of 13% (15% among films), against a bar of 10% and 69% for predicting no change", "least_change_taken_as_resolved": "17%"}}}, "density_g_per_cm3": {"mean": 2.545, "standard_error": 0.035, "cells": 6}, "youngs_modulus_gpa": {"mean": 66.608, "standard_error": 4.028, "cells": 5}, "refractive_index": {"mean": 1.556, "standard_error": 0.009, "cells": 4}, "static_dielectric_constant": {"mean": 5.86, "standard_error": 0.196, "cells": 4}, "tauc_gap_ev": {"mean": 6.754, "standard_error": 0.094, "cells": 4}, "mean_coordination": {"mean": 4.417, "standard_error": 0.053, "cells": 6}, "mean_bond_length_angstrom": {"mean": 1.872, "standard_error": 0.009, "cells": 6}, "formation_energy_ev_per_atom": {"mean": -3.03, "standard_error": 0.007, "cells": 6}, "reuss_lower_bound_on_youngs_modulus_gpa": 60.273, "neighbours": {"B": {"O": {"number": 3.091, "median_distance_angstrom": 1.383}}, "Ca": {"O": {"number": 5.982, "median_distance_angstrom": 2.397}}, "O": {"B": {"number": 0.179, "median_distance_angstrom": 1.383}, "Ca": {"number": 0.884, "median_distance_angstrom": 2.397}, "Si": {"number": 1.536, "median_distance_angstrom": 1.627}}, "Si": {"O": {"number": 4.014, "median_distance_angstrom": 1.627}}}, "spectrum": {"note": "Near and below the gap it includes the defect states that so fast a quench leaves.", "photon_energy_ev": [5.8, 6.3, 6.8, 7.3, 7.8, 8.3, 8.8, 9.3, 9.8], "epsilon_2": [0.004, 0.018, 0.054, 0.118, 0.232, 0.45, 0.846, 1.324, 1.71]}, "notes_on_the_results": {"remarks": ["Cell 6 gave no elastic constants. They came out unstable, which this method's noise can cause.", "HSE06's highest filled and lowest empty levels at Γ, which may be a defect's, lie 5.37, 6.08, 5.82, 5.19 eV apart in the cells. It puts the six levels on each side of the gap 1.16 eV further apart, on average, than r²SCAN does.", "Tauc's line is fitted to the cells' mean r²SCAN spectrum of independent electrons, raised by that much, where α is 30,000 to 200,000 cm⁻¹. α first reaches 10,000 cm⁻¹ at 6.80 eV and 100,000 cm⁻¹ at 8.30 eV.", "The cells' own indices are 1.552, 1.581, 1.539, 1.552, and those cells' mean density is 2.512 g/cm³."]}, "run_times": ["melt and quench on the learned potential PET-MAD-S 1.6 (with VASP's single points, to correct its pressure), 6 runs (100 to 102 atoms): 5,929 to 8,418 s each on 4 vCPUs (AMD EPYC).", "r²SCAN+rVV10 relaxation in VASP, 6 runs (100 to 102 atoms): 307 to 2,254 s each on 16 vCPUs (AMD EPYC, Intel Xeon).", "r²SCAN response to a field in VASP, 4 runs (100 to 102 atoms): 1,125 to 2,593 s each on 16 vCPUs (AMD EPYC, Intel Xeon).", "r²SCAN response to a field in VASP (again, by damped steps, as the Born charges had missed their sum rule), 2 runs (100 atoms): 2,444 to 2,653 s each on 16 vCPUs (AMD EPYC).", "r²SCAN+rVV10 force constants in VASP, 4 runs (100 to 102 atoms): 588 to 1,382 s each on 16 vCPUs (AMD EPYC).", "r²SCAN+rVV10 elastic constants in VASP, 5 runs (100 to 102 atoms): 742 to 1,072 s each on 16 vCPUs (AMD EPYC, Intel Xeon).", "HSE06 levels in VASP, 4 runs (100 to 102 atoms): 146 to 298 s each on 16 vCPUs (AMD EPYC, Intel Xeon).", "r²SCAN optical spectrum in VASP, 4 runs (100 to 102 atoms): 557 to 752 s each on 16 vCPUs (AMD EPYC, Intel Xeon).", "r²SCAN+rVV10 elastic constants in VASP, with no result: 736 s on 16 vCPUs (Intel Xeon)."]}